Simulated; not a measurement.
{"formula": "Ca2SiB2O7", "space_group": "P-42_1m", "property": "point defect", "of": {"defect": "interstitial H"}, "method": {"name": "r²SCAN supercell at one k-point, searched from several starting structures in PBEsol, corrected for its size, and set against HSE06's band edges", "program": "VASP 6.6.1, with our DFT code for the band edges and the permittivity, and pydefect 0.10.1 for the correction", "known_error": "Hydrogen's levels were 0.07 eV from measured ones on average in eight semiconductors, though in wide gaps it came out deep where a shallow state is also seen; formation energies were 0.5 eV off for Schottky and Frenkel pairs, nearly all in halides, and a like calculation of neutral oxygen vacancies was 0.8 eV off."}, "notes": ["Charges from +1 to −1 were calculated, in a supercell of 96 atoms whose images lie 10.0 Å apart. There, at one mean-value k-point, away from Γ, VASP relaxed eleven defect structures with PBEsol, and then, with r²SCAN, the best at each charge that the defect held. A relaxation stops, often at its first step in the second functional, once it is predicted to gain under 4 meV more in the first or 8 meV in the second, and that gain is counted. One that runs out of steps may have up to 50 meV left. The size correction (after Kumagai and Oba) uses a static permittivity of 7.6 to 9.4 by axis.", "Only its likeliest places were calculated, so a lower one may have been missed. Only the nearest neighbours are listed, so longer bonds may be left out. HSE06 often makes so wide a gap too narrow, by a few tenths of an eV or, in the widest, by over 2 eV, so levels may lie further from one edge or both than is given, and one just inside the true gap may be missed. The edges' error also passes into the formation energies of charged states, and of those with a shallow or localised carrier.", "The remaining notes are on the crystal's structure and ground state.", "The gap in r²SCAN is typically 20 to 30% too narrow, by our tests."], "values": {"host_band_gap_eV": 7.72, "stable_charges": [1, -1], "transition_levels": [{"charges": "+1/-1", "above_valence_band_eV": 4.27, "below_conduction_band_eV": 3.45}], "formation_energy_with_fermi_level_at_valence_band_top_eV": {"+1": -1.86, "-1": 6.68}, "formation_energy_with_fermi_level_in_mid_gap_eV": 2.0, "growth_for_these_energies": {"favours_the_defect": "most", "chemical_potentials_from_elements_at_0_K_eV": {"H": -0.71}, "in_equilibrium_with": ["H₂ gas at 1000 K and 1 bar"]}}, "structure": {"cell": {"a": 7.103, "c": 4.806}, "sites": [["Ca", "4e", 0.1604, 0.6604, 0.4895], ["Si", "2a", 0, 0, 0], ["B", "4e", 0.3671, 0.8671, 0.0381], ["O", "2c", 0, 0.5, 0.8413], ["O", "4e", 0.3559, 0.8559, 0.7513], ["O", "8f", 0.0788, 0.1763, 0.813]], "relaxed_in": "r²SCAN", "starting_structure": "a measured one from the Crystallography Open Database"}, "ground_state": {"method": "r²SCAN", "program": "our DFT code", "energy_above_hull_meV_per_atom": 0, "magnetic_order": "none"}, "notes_on_the_results": {"notes": ["Aligned by the mean electrostatic potential, HSE06's valence-band top lies 0.83 eV below r²SCAN's, and its conduction-band bottom 0.28 eV above r²SCAN's, whose gap is 6.62 eV with the supercell's settings. Unless it is said below, a deep level stays put while those edges move, so its depth changes by that edge's shift.", "The level (+1/−1) takes more than one electron at once (negative U), and there the charge 0 lies 1.81 eV higher.", "At a charge of +1, it has 1 O at 1.10 Å. At a charge of −1, it has 1 B at 1.20 Å, and one B atom has moved 0.8 Å towards it.", "With the Fermi level at the valence-band top, the formation energy is 4.23 eV at a charge of 0. By these runs that charge is never stable.", "H₂ is taken as no richer than at 1000 K and 1 bar, and all else is at 0 K. Steam and hydrogen's other gaseous compounds are counted only as solids at 0 K, so in a crystal that hydrogen reduces easily the true formation energy is higher. With the Fermi level less than 1.86 eV above the valence-band top, or less than 1.04 eV below the conduction-band bottom, its energy is below zero, so it would form until it had pushed the Fermi level back."]}, "run_times": {"this_property": ["Our DFT code, r²SCAN single point (24 atoms, 48 k-points): 16 s on 4 vCPUs (Intel Xeon).", "Our DFT code, HSE06 single point with band energies (24 atoms, 36 k-points, bands at 1 k-point): 24 s on 16 vCPUs (AMD EPYC).", "Our DFT code, r²SCAN single point with band energies (24 atoms, 108 k-points, bands at 4 k-points): 21 s on 4 vCPUs (Intel Xeon).", "Our DFT code, r²SCAN DFPT Γ-point phonons, permittivity and Born charges with their ground state (24 atoms, 48 k-points, further k-points of its own for the field's response): 52 s on 16 vCPUs (AMD EPYC).", "pydefect, finite-size charge corrections, 11 runs: 1 to 2 s each on 4 vCPUs (AMD EPYC), summing to 12 s.", "Its runs, timed or not, include those on the perfect crystal, and any on an element, but not those behind its hull of competing phases."]}}